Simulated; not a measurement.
{"formula": "Mn2Pt2O7", "space_group": "Fd-3m", "property": "optical response and colour of a metal", "method": {"name": "r²SCAN+U (U = 1.7 eV on Mn)", "program": "dft", "known_error": "In our tests on 21 metals, its reflectance near 633 nm missed the measured one by 4 percentage points in the median, but by 19 to 28 in copper, TiN and AuAl₂, and in an earlier test by 38 in VN."}, "notes": ["The spectrum is that of independent particles, without local fields or spin–orbit coupling. The free electrons' damping isn't calculated, but taken as 0.1 eV. The transitions between bands are smeared by 0.1 eV, and their lifetimes, which would smooth peaks and dips, are left out.", "A reflectance is a flat surface's at normal incidence, and the colour is that of its mirror reflection in daylight. They and ε are means over polarisations. The film is free-standing and has that mean ε, and the sunlight is AM1.5G. The sphere is far smaller than the wavelength, and a value for a range is a mean over photon energy. The dip is the lowest clear local minimum from 390 to 750 nm, and its place is only rough.", "These are the figures of the magnetic order that is given, and can change much with that order. The plasma energy and colour can be far off if the moments are false.", "The lowest plasmon is taken as the first energy at which ε₁ rises through zero with an ε₂ under 2, or under 5 if that zero is sharp.", "The remaining notes are on the crystal's structure and ground state.", "r²SCAN+U can choose the wrong magnetic order, or give one to a crystal that really has none."], "caution": "The crystal's structure or ground state is in some doubt; see the notes after the results.", "values": {"unscreened_plasma_energy_of_free_electrons_eV": 1.58, "lowest_plasmon_eV": null, "interband_onset_eV": null, "reflectance_percent": {"450 nm": 19, "550 nm": 16, "633 nm": 20, "650 nm": 20}, "permittivity_at_633_nm": {"ε1": 4.2, "ε2": 3.7}, "dip_in_reflectance": {"wavelength_nm": 520, "reflectance_percent": 16}, "interband_ε2": {"0.5 eV": 15, "0.75 eV": 18, "1 eV": 9.3, "1.25 eV": 6.4, "1.5 eV": 4.0, "2 eV": 3.6, "3 eV": 1.2, "5 eV": 8.7}, "colour_CIELAB": {"L*": 48, "a*": 6, "b*": -3, "C*": 7}, "sunlight_absorbed_by_an_opaque_piece_percent": 74, "daylight_through_a_10_nm_film_percent": 74, "absorption_of_a_small_sphere_in_water_um2_per_um3": {"400 to 700 nm": 6.9, "700 to 1350 nm": 12}, "mean_interband_ε2_from_800_to_2500_nm": 10}, "structure": {"origin_choice": 2, "cell": {"a": 9.798}, "sites": [["Mn", "16c", 0, 0, 0], ["Pt", "16d", 0.5, 0.5, 0.5], ["O", "8a", 0.125, 0.125, 0.125], ["O", "48f", 0.4038, 0.125, 0.125]], "relaxed_in": "r²SCAN+U (U = 1.7 eV on Mn)", "starting_structure": "a calculated one from the Alexandria database"}, "ground_state": {"method": "r²SCAN+U", "program": "dft", "energy_above_hull_meV_per_atom": 58, "magnetic_order": "ferromagnetic"}, "notes_on_the_results": {"notes": ["The mean ε₁ first rises through zero at 0.54 eV, but with an ε₂ of 15 that is too damped to count as a plasmon. The mean ε has no plasmon up to 24 eV.", "Up to 8 eV, the mean ε₂ of the transitions between bands has a local peak of 11 at 4.8 eV. It is already over 1 at 0.3 eV, the lowest energy that is looked at, so no onset is given.", "Between 0.5 and 5 eV, a small sphere of it in water absorbs with its most prominent peak at 1.32 eV, where its cross-section for each volume is 15 μm² per μm³ and ε is 1.3 + 5.6i. By 5 eV that cross-section has risen further, to 42. The sphere's plasmon needs ε₁ near −3.5 and a small ε₂.", "The remaining notes are on the crystal's structure and ground state.", "The Mn ions lie on a symmetry axis and, by a rough count from the net moment, may have their d level partly filled, and no run started from a Jahn–Teller distortion that alternates from ion to ion. So r²SCAN+U could have missed a gap that needs such a distortion, or an order of the orbitals or charges.", "The crystal comes out as a metal with its U, which suits insulators: a U favours moments, and an order of charges or orbitals that would open a gap can be missed."]}, "run_times": {"this_property": ["r²SCAN+U single point with independent-particle optics (22 atoms, 8×8×8 k-mesh, 235 bands, k·p interpolation between the k-points, spin-polarised): 79 s on 16 vCPUs (AMD EPYC)."]}}